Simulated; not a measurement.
{"title": "A matched pair for the selective deposition of Ru: Ru(EtCp)₂, with SiMe₂(NMe₂)₂ as the inhibitor, on oxidised Cu and on SiOCH", "precursor": "Ru(EtCp)₂ [bis(ethylcyclopentadienyl)ruthenium]", "inhibitor": "SiMe₂(NMe₂)₂ [bis(dimethylamino)dimethylsilane]", "co-reactant": "H₂ [hydrogen]", "series": ["Selective deposition: Ru(EtCp)₂ [bis(ethylcyclopentadienyl)ruthenium], after SiMe₂(NMe₂)₂ [bis(dimethylamino)dimethylsilane], on two surfaces. The first is each member in turn, and the second is methylated amorphous SiO₂ (a model of SiOCH), with 2.8 Si–CH₃ and 1.4 OH per nm²", "Selective deposition: Ru(EtCp)₂ [bis(ethylcyclopentadienyl)ruthenium], after each inhibitor, on two surfaces. The first is Cu₂O(100) with 5.6 bridging OH per nm² (a model of copper's native oxide), and the second is methylated amorphous SiO₂ (a model of SiOCH), with 2.8 Si–CH₃ and 1.4 OH per nm²"], "method": "Plane-wave PAW DFT, on periodic slabs. Learned potentials quenched any glass and proposed the poses and paths, and r²SCAN+rVV10 refined the lowest, so it gives the structures, bond lengths and charges. The other functionals' energies are single points on those structures, with hybrids only where the slab has a gap. A lower pose or path may exist, and only a few sorts of first reaction were searched. On a layer those were up to three sorts at what is left of the surface, and one attack on the inhibitor.", "known_errors": "Such calculations failed our test of whether they predict a measured selectivity. A kinetic rule, which we fixed beforehand, turned their energies into a call of growth on one surface, on the other, or with no selectivity. It was right for 22 of 50 published cases (44%), where always saying “no selectivity” is right for 25. Of the 25 selective cases it got 6 and had 3 backwards, and it called 9 of the other 25 selective. Where all the functionals agreed it was right for 19 of 38. On 24 further cases it got 11, as does that same guess. This tests the slabs, the energies and that rule together, and says nothing of any one energy's accuracy. The simpler comparisons of rates that are given here weren't tested themselves, and neither they nor the methods' agreement should be read as a forecast of whether or where a film grows. Each surface is one small, ideal patch, which is taken to stay as it is. A rate is that of the most reactive site that was found, however scarce, so a face with few such sites can seem as reactive as one with many. Steps, grain boundaries, dirt, later reactions, the precursor's decomposition in the gas and the growth of nuclei are left out, so a ratio of first steps' rates isn't a film's selectivity. This method's transition states missed our check against measurements: r²SCAN+rVV10 put 18 of 19, mostly of small molecules on silicon and metals, lower against the gas than experiments do, and was off by 0.38 eV on average (76% of their mean size, or 3.7 decades in a rate at 250 °C), and rev-vdW-DF2 by 0.30 eV (59%). A second check judged r²SCAN+rVV10's mean errors by pass marks that we fixed beforehand. Its measurements are mostly of small molecules, and its desorptions mostly of weakly bound ones, near 200 K. The 55 free-energy barriers to desorption from metals were 22% off, mostly too high, which passes, but is no better than guessing one value for all (rev-vdW-DF2 was 30% off, mostly too low, and misses). Without Au and Ag r²SCAN+rVV10's error is 32%, which would miss. The 31 on bare oxides and graphite were 18% off, which passes (rev-vdW-DF2 was 29% off, and misses). The 20 prefactors of desorption were 1.5 decades off, mostly too high, which only just passes, but is no better than guessing one value for all. The 16 free-energy barriers to a first reaction on metals were 26% off, mostly too low, which misses (rev-vdW-DF2 was 26% off, mostly too low, and misses). The 14 free-energy barriers to a layer's decomposition on metals were 51% off, mostly too high, which misses, and is no better than guessing one value for all (rev-vdW-DF2 was 50% off, and misses). The worst was four times too high, in a perfect layer that left its fragments no free site, and 3 more layers gave no value. The 10 chances that a precursor reacts at a collision were 4.2 decades off, too high in 8, which misses, and is no better than guessing one value for all (rev-vdW-DF2 was 4.0 decades off, too high in 8, and misses). About half of those references are our estimates from the dose that saturates a face, whereas the calculation is for its best site. The 12 chances that H₂ or CH₄ reacts at a collision with a metal were 1.6 decades off, too high in 12, which passes (rev-vdW-DF2 was 1.0 decades off, too high in 10, and passes). The 43 full layers' densities were 27% off, which misses. On metals the outcome was right for 42 of 43 molecules that react on heating, and 18 of 27 that leave whole, which misses. Another 5 of its slowest cases hadn't ended. No rate was checked for a precursor of Mo, Ru or Hf, on a native oxide, or for any precursor on a layer. The SiOCH slab may not be in its lowest form. ", "definitions": "Energies are electronic ones, in eV, with no zero-point term. A binding energy, a top and a reaction energy count from the surface and the molecule apart, and are negative where they lie lower. A reaction's top is its highest saddle, or what stands in for one, and its products may lie higher still. Its barrier is that top above the whole molecule's bound state, as it's given. No barrier was searched between that state and the gas or a path's start, so the desorption barrier is taken as the binding's size. A reaction's values are those of the site where its path was followed, and its product may lie lower at another. A table of the fastest reaction's rates takes each method's own fastest at each temperature. But on a layer each reaction's way in from the gas was followed too, and gives the top where it's the harder step. A layer's loss counts from the intact layer, with any co-reactant apart. It's that of one of the better-held molecules, so a weaker one may go sooner, and the last ones later. A method that has no value for it is given r²SCAN+rVV10's in the fates. Those and the uptakes are a freshly dosed layer's, before any co-reactant. A star marks what is bound to the surface, and ·H a molecule or ligand that has taken up a hydrogen.", "rates": {"about": "Rates are by transition-state theory, from each named method's energies on r²SCAN+rVV10's structures, with a value for each temperature. The spread is the range of the methods' logarithms. rev-vdW-DF2 and optB88-vdW are close kin, so their agreement shows little. Gases are ideal, with their translation, rigid rotation, symmetry number and spin. Calculated vibrations are r²SCAN+rVV10's harmonic ones, of the whole molecule and of the surface's light atoms that it engages. A small imaginary one counts as real, and any under 50 cm⁻¹ is raised to that. Estimated vibrations come from a rule of ours, which turns a gas's rigid motions into soft vibrations and is fitted to calculated ones, so their prefactors are only typical ones. On 919 calculated states, most of them outside that fit, it misses the free energy's thermal part by 12% on average (about 13-fold in a rate at 280 °C), and by far more with bulky ligands, so it's shifted to match a like calculated state where there is one. For a bulky precursor that is bonded or reacting on an insulator's layer, that shift instead comes from fits of ours to how tightly its structure is held, made on about 4,000 calculated states. With each face left out in turn, they miss those states' thermal part by 5% on average (about threefold in a rate at 250 °C). They're less sure in the most crowded states, and at a top that is no saddle. Every site is taken to cover 0.2 nm², to match the calculated one, to ignore its neighbours and to trap each molecule that strikes it while it's empty. Desorption follows from that by detailed balance. “At once” marks a constant over kT/h, about 10¹³ s⁻¹, where this theory fails and no spread is given. A reaction's rate is how fast an unreacted site is converted for good, if that were its only reaction. A product can fall back until its by-product leaves, or until a further step uses it up, which is assumed to take a second. Only the time that a site spends unreacted is counted, so a rate can exceed that step's. A layer's group that leaves as a molecule counts as lost only once it's in the gas. The rate includes the wait for a molecule, so it can't exceed the collisions, and methods that all reach that limit may still differ on the barrier. Tunnelling, other conformers and a weakly bound molecule's free gliding are left out, so the spread isn't the whole error. These are single steps on an ideal face, and not rates of growth.", "celsius": [150, 250, 350], "pressures_Pa": {"precursor": 10, "inhibitor": 100, "co-reactant": 100}}, "surfaces": {"oxidised Cu": {"is": "Cu₂O(100) with 5.6 bridging OH per nm² (a model of copper's native oxide)", "note": "A real native oxide is disordered, can have Cu(II) at its top, and has the metal beneath it. This slab has none of those, and no Cu that lacks a bond.", "slab's_band_edges_from_the_vacuum_eV": {"r²SCAN+rVV10": {"highest_filled": -4.16, "lowest_empty": -3.0}, "HSE06-D3(BJ)": {"highest_filled": -4.9, "lowest_empty": -2.51}}}, "SiOCH": {"is": "methylated amorphous SiO₂ (a model of SiOCH), with 2.8 Si–CH₃ and 1.4 OH per nm²", "note": "This is one patch of 1.5 nm² of one glass, whose sites differ from each other and from other patches'. It has strained small rings, and hollows about 5 Å deep. Its methyls are all on top, where a real low-k film also has them inside, and often pores.", "slab's_band_edges_from_the_vacuum_eV": {"r²SCAN+rVV10": {"highest_filled": -7.73, "lowest_empty": -1.43}, "HSE06-D3(BJ)": {"highest_filled": -8.57, "lowest_empty": -1.24}}}}, "precursor_on_the_clean_surfaces": {"oxidised Cu": {"cell": "1.43 nm², 120 atoms before the gas, 1×1 k-points and 540 eV", "whole_molecule": {"held_by": "no bond or hydrogen bond, going by distances", "shortest_distances_Å": {"its H to the face's Cu": 2.47}, "bader_charge_of_the_bound_molecule_e": 0.0, "binding_energy_eV": {"rev-vdW-DF2": -0.87, "optB88-vdW": -1.17, "HSE06-D3(BJ)": -1.25}, "vibrations": "calculated", "desorption": {"log10_prefactor_per_second_at_250_C": 17.7, "log10_rate_constant_per_second": {"r²SCAN+rVV10": [5.6, 8.0, 9.5], "rev-vdW-DF2": [8.5, 10.3, 11.5], "optB88-vdW": [5.0, 7.4, 9.1], "HSE06-D3(BJ)": [4.0, 6.6, 8.4], "spread": [4.5, 3.7, 3.1]}}}, "fastest_reaction_by_r²SCAN+rVV10_at_250_C": {"equation": "Ru(EtCp)₂ → C₁₄H₁₇Ru* + H*, by C–H scission, and then H₂O leaves to the gas, taking the face's OH with it", "doubts": ["Some of these results are doubtful; see the notes after them."], "sort": "scission of one of its C–H bonds", "lengths_at_its_top_Å": {"C–H, parting": 1.35, "H–O, forming": 1.3, "C–Cu, forming": 1.96}, "barrier_eV": {"r²SCAN+rVV10": 1.62, "rev-vdW-DF2": 1.57, "optB88-vdW": 1.66, "HSE06-D3(BJ)": 1.69, "spread": "0.12 eV (7%)"}, "top_eV": {"r²SCAN+rVV10": 0.51, "rev-vdW-DF2": 0.7, "optB88-vdW": 0.49, "HSE06-D3(BJ)": 0.45, "spread": "0.25 eV (49%)"}, "reaction_energy_with_the_by_product_in_the_gas_eV": {"r²SCAN+rVV10": -0.49, "rev-vdW-DF2": -0.3, "optB88-vdW": -0.46, "HSE06-D3(BJ)": -0.64, "spread": "0.34 eV (69%)"}, "desorption_barrier_of_the_by_product_eV": {"r²SCAN+rVV10": 0.57, "rev-vdW-DF2": 0.44, "optB88-vdW": 0.49, "HSE06-D3(BJ)": 0.45, "spread": "0.13 eV (23%)"}, "vibrations": "calculated", "log10_prefactor_per_second_at_250_C": 13.5, "notes_on_the_results": {"doubts": ["Its by-product was taken away and the rest relaxed. A short scan of any bond that held it met nothing harder than the reaction itself, but no saddle was searched for, so the rate is an upper limit.", "Its reaction energy is that of a lower form of the product, to which no way was calculated."]}}, "log10_rate_of_the_fastest_reaction_per_site_per_second": {"r²SCAN+rVV10": [-5.7, -4.7, -4.0], "rev-vdW-DF2": [-8.0, -6.5, -5.5], "optB88-vdW": [-5.5, -4.5, -3.8], "HSE06-D3(BJ)": [-5.3, -4.0, -3.4], "spread": [2.7, 2.5, 2.1]}, "other_reactions": [{"equation": "O–H* + Ru(EtCp)₂ → O–Ru(EtCp)* + EtCpH", "r²SCAN+rVV10": {"reaction_energy_with_the_by_product_in_the_gas_eV": 1.41, "the_same_with_the_product_settled_to_a_lower_form_which_the_rates_do_not_use_eV": 1.22}}, {"equation": "Ru(EtCp)₂ → Ru(EtCp)* + EtCp*", "doubts": ["Some of these results are doubtful; see the notes after them."], "r²SCAN+rVV10": {"top_eV": 2.1, "reaction_energy_eV": 1.58}, "notes_on_the_results": {"doubts": ["At 250 °C its product mostly falls back.", "Its saddle is very loose, or another motion's."]}}]}, "SiOCH": {"cell": "1.45 nm², 109 atoms before the gas, 1×1 k-points and 540 eV", "whole_molecule": {"held_by": "no bond or hydrogen bond, going by distances", "shortest_distances_Å": {"its C to the face's H": 2.1}, "bader_charge_of_the_bound_molecule_e": 0.03, "binding_energy_eV": {"r²SCAN+rVV10": -0.84, "rev-vdW-DF2": -0.77, "optB88-vdW": -1.1, "HSE06-D3(BJ)": -0.97, "ωB97M-V": -0.9, "spread": "0.33 eV (39%)"}, "vibrations": "calculated", "desorption": {"log10_prefactor_per_second_at_250_C": 17.3, "log10_rate_constant_per_second": {"r²SCAN+rVV10": [8.6, 10.3, 11.4], "rev-vdW-DF2": [9.3, 10.9, 11.9], "optB88-vdW": [5.5, 7.8, 9.3], "HSE06-D3(BJ)": [7.0, 9.0, 10.3], "ωB97M-V": [7.8, 9.6, 10.8], "spread": [3.8, 3.1, 2.6]}}}, "fastest_reaction_by_r²SCAN+rVV10_at_250_C": {"equation": "O–H* + Ru(EtCp)₂ → O–Ru(EtCp)* + EtCpH", "doubts": ["Some of these results are doubtful; see the notes after them."], "sort": "exchange of its EtCp with the face's O–H", "lengths_at_its_top_Å": {"O–H, parting": 1.24, "H–C, forming": 1.35, "Ru–O, forming": 2.17}, "barrier_eV": {"r²SCAN+rVV10": 2.02, "rev-vdW-DF2": 1.98, "optB88-vdW": 1.91, "HSE06-D3(BJ)": 2.21, "ωB97M-V": 2.35, "spread": "0.44 eV (22%)"}, "top_eV": {"r²SCAN+rVV10": 1.18, "rev-vdW-DF2": 1.2, "optB88-vdW": 0.81, "HSE06-D3(BJ)": 1.24, "ωB97M-V": 1.44, "spread": "0.63 eV (53%)"}, "reaction_energy_with_the_by_product_in_the_gas_eV": {"r²SCAN+rVV10": 1.98, "rev-vdW-DF2": 1.89, "optB88-vdW": 1.57, "HSE06-D3(BJ)": 1.96, "ωB97M-V": 2.02, "spread": "0.45 eV (23%)"}, "desorption_barrier_of_the_by_product_eV": {"r²SCAN+rVV10": 1.73, "rev-vdW-DF2": 1.62, "optB88-vdW": 1.71, "HSE06-D3(BJ)": 1.57, "ωB97M-V": 1.57, "spread": "0.16 eV (9%)"}, "vibrations": "calculated", "log10_prefactor_per_second_at_250_C": 12.2, "notes_on_the_results": {"doubts": ["A stretch of its way has no located saddle, and a higher one may lie there."]}}, "log10_rate_of_the_fastest_reaction_per_site_per_second": {"r²SCAN+rVV10": [-18.6, -14.5, -11.5], "rev-vdW-DF2": [-17.8, -13.6, -10.9], "optB88-vdW": [-13.9, -10.6, -8.3], "HSE06-D3(BJ)": [-18.7, -14.3, -11.4], "ωB97M-V": [-19.5, -15.1, -12.5], "spread": [5.6, 4.5, 4.2]}}}, "inhibitor_on_the_clean_surfaces": {"oxidised Cu": {"cell": "1.43 nm², 120 atoms before the gas, 1×1 k-points and 540 eV", "whole_molecule": {"held_by": "2 hydrogen bonds between its N and the face's H", "shortest_distances_Å": {"its N to the face's H": 1.83}, "bader_charge_of_the_bound_molecule_e": 0.06, "binding_energy_eV": {"r²SCAN+rVV10": -1.06, "rev-vdW-DF2": -0.87, "HSE06-D3(BJ)": -1.1}, "vibrations": "calculated", "desorption": {"log10_prefactor_per_second_at_250_C": 19.3, "log10_rate_constant_per_second": {"r²SCAN+rVV10": [7.8, 10.0, 11.5], "rev-vdW-DF2": [10.1, 11.9, 13.1], "optB88-vdW": [7.3, 9.6, 11.1], "HSE06-D3(BJ)": [7.4, 9.7, 11.2], "spread": [2.8, 2.3, 2.0]}}}, "fastest_reaction_by_r²SCAN+rVV10_at_250_C": {"equation": "O–H* + SiMe₂(NMe₂)₂ → O–SiMe₂(NMe₂)* + HNMe₂", "sort": "exchange of its NMe₂ with the face's O–H", "lengths_at_its_top_Å": {"O–H, parting": 1.78, "H–N, forming": 1.04, "Si–O, forming": 2.31}, "barrier_eV": {"r²SCAN+rVV10": 0.84, "rev-vdW-DF2": 0.84, "optB88-vdW": 0.85, "HSE06-D3(BJ)": 0.99, "spread": "0.15 eV (18%)"}, "top_eV": {"r²SCAN+rVV10": -0.23, "rev-vdW-DF2": -0.03, "optB88-vdW": -0.26, "HSE06-D3(BJ)": -0.11, "spread": "0.23 eV (100%)"}, "reaction_energy_with_the_by_product_in_the_gas_eV": {"r²SCAN+rVV10": -1.19, "rev-vdW-DF2": -1.0, "optB88-vdW": -1.17, "HSE06-D3(BJ)": -1.33, "spread": "0.33 eV (28%)"}, "desorption_barrier_of_the_by_product_eV": {"r²SCAN+rVV10": 0.44, "rev-vdW-DF2": 0.37, "optB88-vdW": 0.49, "HSE06-D3(BJ)": 0.48, "spread": "0.12 eV (27%)"}, "vibrations": "calculated", "log10_prefactor_per_second_at_250_C": 12.2}, "log10_rate_of_the_fastest_reaction_per_site_per_second": {"r²SCAN+rVV10": [-0.7, -0.9, -1.1], "rev-vdW-DF2": [-3.1, -2.9, -2.8], "optB88-vdW": [-0.4, -0.7, -0.9], "HSE06-D3(BJ)": [-2.2, -2.1, -2.1], "spread": [2.7, 2.2, 1.9]}, "other_reactions": [{"equation": "SiMe₂(NMe₂)₂ → SiMe₂(NMe₂)* + NMe₂*, with further changes of bonds", "doubts": ["Some of these results are doubtful; see the notes after them."], "r²SCAN+rVV10": {"reaction_energy_eV": -1.73}, "notes_on_the_results": {"doubts": ["One of its bonds parts where no saddle was located, so its saddle is that of another stage.", "Bonds other than its own changed too, and the energies include that."]}}]}, "SiOCH": {"cell": "1.45 nm², 109 atoms before the gas, 1×1 k-points and 540 eV", "whole_molecule": {"held_by": "1 hydrogen bond between its N and the face's H", "shortest_distances_Å": {"its N to the face's H": 1.6}, "bader_charge_of_the_bound_molecule_e": 0.1, "binding_energy_eV": {"r²SCAN+rVV10": -0.92, "rev-vdW-DF2": -0.86, "optB88-vdW": -1.1, "HSE06-D3(BJ)": -0.95, "ωB97M-V": -0.9, "spread": "0.24 eV (26%)"}, "vibrations": "calculated", "desorption": {"log10_prefactor_per_second_at_250_C": 18.3, "log10_rate_constant_per_second": {"r²SCAN+rVV10": [8.5, 10.4, 11.6], "rev-vdW-DF2": [9.1, 10.8, 12.0], "optB88-vdW": [6.3, 8.6, 10.1], "HSE06-D3(BJ)": [8.0, 10.0], "ωB97M-V": [8.6, 10.5, 11.7]}}}, "fastest_reaction_by_r²SCAN+rVV10_at_250_C": {"equation": "O–H* + SiMe₂(NMe₂)₂ → O–SiMe₂(NMe₂)* + HNMe₂", "sort": "exchange of its NMe₂ with the face's O–H", "lengths_at_its_top_Å": {"O–H, parting": 1.72, "H–N, forming": 1.04, "Si–O, forming": 2.26}, "barrier_eV": {"r²SCAN+rVV10": 0.56, "rev-vdW-DF2": 0.56, "optB88-vdW": 0.52, "HSE06-D3(BJ)": 0.6, "ωB97M-V": 0.48, "spread": "0.12 eV (21%)"}, "top_eV": {"r²SCAN+rVV10": -0.36, "rev-vdW-DF2": -0.31, "optB88-vdW": -0.58, "HSE06-D3(BJ)": -0.35, "ωB97M-V": -0.42, "spread": "0.27 eV (75%)"}, "reaction_energy_with_the_by_product_in_the_gas_eV": {"r²SCAN+rVV10": -1.1, "rev-vdW-DF2": -1.01, "optB88-vdW": -1.2, "HSE06-D3(BJ)": -1.18, "ωB97M-V": -1.14, "spread": "0.19 eV (17%)"}, "desorption_barrier_of_the_by_product_eV": {"r²SCAN+rVV10": 0.42, "rev-vdW-DF2": 0.39, "optB88-vdW": 0.57, "HSE06-D3(BJ)": 0.47, "ωB97M-V": 0.46, "spread": "0.18 eV (43%)"}, "vibrations": "calculated", "log10_prefactor_per_second_at_250_C": 11.1}, "log10_rate_of_the_fastest_reaction_per_site_per_second": {"r²SCAN+rVV10": [0.3, -0.2, -0.5], "rev-vdW-DF2": [-0.3, -0.6, -0.9], "optB88-vdW": [2.9, 2.0, 1.3], "HSE06-D3(BJ)": [0.3, -0.2, -0.5], "ωB97M-V": [1.1, 0.5, 0.1], "spread": [3.2, 2.6, 2.2]}}}, "inhibitor_layers": {"oxidised Cu": {"form": "a layer of SiC₄H₁₂N from SiMe₂(NMe₂)₂, held by Si–O bonds, in place of some of the face's H (SiMe₂(NMe₂)₂ + H* → SiC₄H₁₂N* + C₂H₇N)", "molecules_in_the_cell": 2, "molecules_per_nm2": 1.4, "height_Å": 3.9, "bonds_to_the_face": {"Si–O": {"for_each_molecule": 1.0, "mean_Å": 1.64}}, "hydrogen_bonds": {"the face's O–H to its N": {"for_each_molecule": 1.0, "mean_Å": 2.0}}, "share_of_the_face_hidden_from_above": 0.59, "widest_opening_from_above_Å": 3.9, "widest_opening_with_one_missing_Å": 8.7, "face's_protons_left_in_the_cell": {"O–H": 6}, "energy_of_adding_the_first_eV": {"r²SCAN+rVV10": -1.23, "rev-vdW-DF2": -1.04, "optB88-vdW": -1.22, "HSE06-D3(BJ)": -1.37, "spread": "0.33 eV (27%)"}, "loss_by_heat": {"equation": "C₄H₁₂NOSi* + H* → C₄H₁₃NOSi", "doubts": ["Some of these results are doubtful; see the notes after them."], "top_eV": {"r²SCAN+rVV10": 1.94, "rev-vdW-DF2": 1.99, "optB88-vdW": 2.07, "HSE06-D3(BJ)": 2.63, "spread": "0.69 eV (36%)"}, "note": "In r²SCAN+rVV10 its top is crossed far faster than this, and the rate is set by the escape of what leaves.", "reaction_energy_with_the_by_product_adsorbed_eV": {"r²SCAN+rVV10": 1.8, "rev-vdW-DF2": 1.85, "optB88-vdW": 1.93, "HSE06-D3(BJ)": 2.49, "spread": "0.69 eV (38%)"}, "reaction_energy_with_the_by_product_in_the_gas_eV": {"r²SCAN+rVV10": 3.55, "rev-vdW-DF2": 3.21, "optB88-vdW": 3.52, "HSE06-D3(BJ)": 4.46, "spread": "1.25 eV (35%)"}, "vibrations": "calculated", "log10_rate_per_molecule_per_second": {"r²SCAN+rVV10": [-21.8, -13.9, -8.6], "rev-vdW-DF2": [-17.7, -10.6, -5.8], "optB88-vdW": [-21.5, -13.7, -8.4], "HSE06-D3(BJ)": [-32.6, -22.6, -15.9], "spread": [14.9, 12.0, 10.1]}, "notes_on_the_results": {"doubts": ["A stretch of its way has no located saddle, and a higher one may lie there.", "Its saddle is very loose, or another motion's."]}}, "loss_by_H₂": {"equation": "C₄H₁₂NOSi* + H₂ → C₄H₁₃NOSi + H*", "top_eV": {"r²SCAN+rVV10": 0.84, "rev-vdW-DF2": 0.89, "optB88-vdW": 0.94, "HSE06-D3(BJ)": 0.92, "spread": "0.10 eV (12%)"}, "reaction_energy_with_the_by_product_in_the_gas_eV": {"r²SCAN+rVV10": 0.91, "rev-vdW-DF2": 0.79, "HSE06-D3(BJ)": 1.05}, "vibrations": "calculated", "log10_rate_per_molecule_per_second": {"r²SCAN+rVV10": [-6.9, -4.9, -3.6], "rev-vdW-DF2": [-7.5, -5.4, -3.9], "optB88-vdW": [-8.1, -5.9, -4.4], "HSE06-D3(BJ)": [-7.9, -5.7, -4.2], "spread": [1.2, 1.0, 0.8]}}}, "SiOCH": {"form": "a layer of SiC₄H₁₂N from SiMe₂(NMe₂)₂, held by Si–O bonds, in place of some of the face's H (SiMe₂(NMe₂)₂ + H* → SiC₄H₁₂N* + C₂H₇N)", "doubts": ["Some of these results are doubtful; see the notes after them."], "molecules_in_the_cell": 1, "molecules_per_nm2": 0.7, "height_Å": 3.2, "bonds_to_the_face": {"Si–O": {"for_each_molecule": 1.0, "mean_Å": 1.64}}, "share_of_the_face_hidden_from_above": 0.26, "widest_opening_from_above_Å": 9.1, "face's_protons_left_in_the_cell": {"O–H": 1}, "energy_of_adding_the_first_eV": {"r²SCAN+rVV10": -1.12, "rev-vdW-DF2": -1.04, "optB88-vdW": -1.25, "HSE06-D3(BJ)": -1.21, "ωB97M-V": -1.17, "spread": "0.21 eV (19%)"}, "loss_by_H₂": {"equation": "C₄H₁₂NSi* + H₂ → C₄H₁₃NSi + H*", "top_eV": {"r²SCAN+rVV10": 2.5, "rev-vdW-DF2": 2.39, "optB88-vdW": 2.48, "HSE06-D3(BJ)": 2.52, "ωB97M-V": 2.64, "spread": "0.25 eV (10%)"}, "reaction_energy_with_the_by_product_in_the_gas_eV": {"r²SCAN+rVV10": 1.63, "rev-vdW-DF2": 1.53, "optB88-vdW": 1.8, "HSE06-D3(BJ)": 1.63, "ωB97M-V": 1.66, "spread": "0.27 eV (17%)"}, "vibrations": "calculated", "log10_rate_per_molecule_per_second": {"r²SCAN+rVV10": [-27.3, -21.5, -17.5], "rev-vdW-DF2": [-25.9, -20.4, -16.6], "optB88-vdW": [-27.0, -21.2, -17.3], "HSE06-D3(BJ)": [-27.5, -21.6, -17.6], "ωB97M-V": [-28.9, -22.8, -18.6], "spread": [3.0, 2.4, 2.0]}}, "notes_on_the_results": {"doubts": ["The layer that we call full hides 26% of the face, not counting the face's own groups, and has an opening 9.1 Å wide. One more molecule can be added, and only our criterion on its energy stops the layer there."]}}}, "precursor_on_a_full_layer": {"oxidised Cu": {"cell": "1.43 nm², with 154 atoms in the slab and its layer, 1×1 k-points and a cutoff of 540 eV", "not_searched": ["The clean face's reaction Ru(EtCp)₂ → Ru(EtCp)* + EtCp* wasn't searched here.", "The clean face's reaction O–H* + Ru(EtCp)₂ → O–Ru(EtCp)* + EtCpH wasn't searched here."], "whole_molecule": {"held_by": "no bond or hydrogen bond, going by distances", "shortest_distances_Å": {"its C to the face's H": 2.28}, "height_of_its_Ru_above_the_undisturbed_layer's_highest_heavy_atom_Å": 1.1, "bader_charge_of_the_bound_molecule_e": 0.0, "binding_energy_eV": {"r²SCAN+rVV10": -0.86, "rev-vdW-DF2": -0.69, "optB88-vdW": -1.01, "HSE06-D3(BJ)": -0.93, "spread": "0.32 eV (37%)"}, "vibrations": "estimated", "desorption": {"log10_prefactor_per_second_at_250_C": 18.2, "log10_rate_constant_per_second": {"r²SCAN+rVV10": [9.3, 11.0, 12.2], "rev-vdW-DF2": [11.4, "at once"], "optB88-vdW": [7.5, 9.6, 11.0], "HSE06-D3(BJ)": [8.5, 10.4, 11.6]}}}, "fastest_reaction_by_r²SCAN+rVV10_at_250_C": {"equation": "Ru(EtCp)₂ → C₁₄H₁₇Ru* + H*, by C–H scission, and then H₂O leaves to the gas", "sort": "scission of one of its C–H bonds", "lengths_at_its_top_Å": {"C–H, parting": 1.37, "H–O, forming": 1.31, "C–Cu, forming": 1.96}, "barrier_eV": {"r²SCAN+rVV10": 1.58, "rev-vdW-DF2": 1.62, "optB88-vdW": 1.63, "HSE06-D3(BJ)": 1.67, "spread": "0.09 eV (6%)"}, "reaction_energy_with_the_by_product_in_the_gas_eV": {"rev-vdW-DF2": 1.28, "optB88-vdW": 1.02, "HSE06-D3(BJ)": 1.23}, "desorption_barrier_of_the_by_product_eV": {"rev-vdW-DF2": 0.65, "optB88-vdW": 0.71, "HSE06-D3(BJ)": 0.82}, "vibrations": "calculated and estimated", "log10_prefactor_per_second_at_250_C": 13.0}, "log10_rate_of_the_fastest_reaction_per_site_per_second": {"r²SCAN+rVV10": [-8.9, -7.3], "rev-vdW-DF2": [-13.3, -10.5, -8.8], "optB88-vdW": [-10.2, -8.0, -6.5], "HSE06-D3(BJ)": [-10.0, -8.2]}}, "SiOCH": {"cell": "1.45 nm², with 126 atoms in the slab and its layer, 1×1 k-points and a cutoff of 540 eV", "whole_molecule": {"held_by": "no bond or hydrogen bond, going by distances", "shortest_distances_Å": {"its H to the face's O": 2.52}, "height_of_its_Ru_above_the_undisturbed_layer's_highest_heavy_atom_Å": 0.2, "bader_charge_of_the_bound_molecule_e": 0.01, "binding_energy_eV": {"r²SCAN+rVV10": -0.76, "rev-vdW-DF2": -0.7, "optB88-vdW": -1.03, "HSE06-D3(BJ)": -0.87, "ωB97M-V": -0.88, "spread": "0.33 eV (43%)"}, "vibrations": "estimated", "desorption": {"log10_prefactor_per_second_at_250_C": 18.2, "log10_rate_constant_per_second": {"r²SCAN+rVV10": [10.5, 12.0, 13.0], "rev-vdW-DF2": [11.2, 12.6, "at once"], "optB88-vdW": [7.3, 9.4, 10.8], "HSE06-D3(BJ)": [9.2, 11.0, 12.1], "ωB97M-V": [9.1, 10.9, 12.0], "spread": [3.9, 3.2, null]}}}, "fastest_reaction_by_r²SCAN+rVV10_at_250_C": {"equation": "O–H* + Ru(EtCp)₂ → O–Ru(EtCp)* + EtCpH", "doubts": ["Some of these results are doubtful; see the notes after them."], "sort": "exchange of its EtCp with the face's O–H", "lengths_at_its_top_Å": {"O–H, parting": 1.25, "H–C, forming": 1.35, "Ru–O, forming": 2.15}, "barrier_eV": {"r²SCAN+rVV10": 2.47, "rev-vdW-DF2": 2.41, "optB88-vdW": 2.28, "HSE06-D3(BJ)": 2.67, "ωB97M-V": 2.81, "spread": "0.53 eV (21%)"}, "reaction_energy_with_the_by_product_in_the_gas_eV": {"r²SCAN+rVV10": 2.4, "rev-vdW-DF2": 2.39, "optB88-vdW": 2.01, "HSE06-D3(BJ)": 2.4, "ωB97M-V": 2.39, "spread": "0.39 eV (16%)"}, "desorption_barrier_of_the_by_product_eV": {"r²SCAN+rVV10": 1.46, "rev-vdW-DF2": 1.44, "optB88-vdW": 1.54, "HSE06-D3(BJ)": 1.3, "ωB97M-V": 1.3, "spread": "0.24 eV (16%)"}, "vibrations": "estimated", "log10_prefactor_per_second_at_250_C": 13.1, "notes_on_the_results": {"doubts": ["Its saddle wasn't followed down to the reactants and the products."]}}, "log10_rate_of_the_fastest_reaction_per_site_per_second": {"r²SCAN+rVV10": [-23.9, -18.6, -15.1], "rev-vdW-DF2": [-23.9, -18.5, -15.1], "optB88-vdW": [-19.3, -14.8, -11.8], "HSE06-D3(BJ)": [-23.9, -18.7, -15.6], "ωB97M-V": [-24.1, -19.5, -16.5], "spread": [4.8, 4.7, 4.7]}}}, "precursor_on_a_layer_with_one_molecule_missing": {"oxidised Cu": {"cell": "1.43 nm², with 137 atoms in the slab and its layer, 1×1 k-points and a cutoff of 540 eV", "not_searched": ["The clean face's reaction Ru(EtCp)₂ → Ru(EtCp)* + EtCp* wasn't searched here.", "The clean face's reaction O–H* + Ru(EtCp)₂ → O–Ru(EtCp)* + EtCpH wasn't searched here."], "whole_molecule": {"held_by": "no bond or hydrogen bond, going by distances", "shortest_distances_Å": {"its H to the face's Cu": 2.45}, "height_of_its_Ru_above_the_undisturbed_layer's_highest_heavy_atom_Å": 0.1, "bader_charge_of_the_bound_molecule_e": -0.01, "binding_energy_eV": {"r²SCAN+rVV10": -1.28, "rev-vdW-DF2": -1.05, "optB88-vdW": -1.44, "HSE06-D3(BJ)": -1.44, "spread": "0.39 eV (30%)"}, "vibrations": "estimated", "desorption": {"log10_prefactor_per_second_at_250_C": 18.2, "log10_rate_constant_per_second": {"r²SCAN+rVV10": [4.4, 7.0, 8.8], "rev-vdW-DF2": [7.1, 9.2, 10.7], "optB88-vdW": [2.4, 5.5, 7.5], "HSE06-D3(BJ)": [2.5, 5.5, 7.5], "spread": [4.7, 3.7, 3.2]}}}, "fastest_reaction_by_r²SCAN+rVV10_at_250_C": {"equation": "Ru(EtCp)₂ → C₁₄H₁₇Ru* + H*, by C–H scission, and then H₂O leaves to the gas", "sort": "scission of one of its C–H bonds", "lengths_at_its_top_Å": {"C–H, parting": 1.36, "H–O, forming": 1.34, "C–Cu, forming": 1.96}, "barrier_eV": {"r²SCAN+rVV10": 1.59, "rev-vdW-DF2": 1.6, "optB88-vdW": 1.76, "HSE06-D3(BJ)": 1.82, "spread": "0.23 eV (14%)"}, "reaction_energy_with_the_by_product_in_the_gas_eV": {"r²SCAN+rVV10": -0.43, "rev-vdW-DF2": -0.16, "optB88-vdW": -0.36, "HSE06-D3(BJ)": -0.52, "spread": "0.36 eV (84%)"}, "desorption_barrier_of_the_by_product_eV": "The products lie under 0.1 eV higher apart than where the path ended, which may be a strained state.", "vibrations": "calculated and estimated", "log10_prefactor_per_second_at_250_C": 13.6}, "log10_rate_of_the_fastest_reaction_per_site_per_second": {"r²SCAN+rVV10": [-3.8, -3.0, -2.6], "rev-vdW-DF2": [-6.3, -5.3, -4.5], "optB88-vdW": [-5.3, -3.0, -2.6], "HSE06-D3(BJ)": [-6.0, -3.7, -3.2], "spread": [2.5, 2.3, 1.9]}}, "SiOCH": "The cell holds one molecule, so this is the clean surface."}, "comparison": {"about": "These are calculated steps on ideal slabs, and no forecast of whether or where a film grows, even where the methods agree. A rule that we built on such steps called 22 of 50 published cases of selective deposition rightly (44%), where always saying “no selectivity” gets 25. What follows comes from the same states as the rates above. The precursor's uptake is how often an empty site gains it for at least a second. Where the bound molecule stays that long, every collision is assumed to count, less any that a calculated saddle before that state turns back. Otherwise it's the collisions times the chance of its likeliest reaction that leaves its central atom there. It has a range where a product can fall back or carry that atom off, or where the whole molecule, if it ignored its neighbours, would fill most sites but leaves within a second, as the further step that uses that state up takes a second or no time. Where r²SCAN+rVV10 has a by-product leave within that second, its calculated exit is the further step, and gives no range. By our own criterion the inhibitor stays where a lone molecule takes the layer's form within 100 s at 100 Pa, and then can't return to the gas within a second. A form that loses an H to a metal, or an acidic one to a bare metallic nitride's N or a metal's adsorbed O (whose hop to the metal is assumed), stays instead unless it's over 0.2 eV uphill in free energy, with that H adsorbed or gone as H₂ at 0.1 Pa, and always where we lack the H's energy. The layer is then taken to be complete, unless heat removes one of its molecules, or takes one over the top of a scission on a metal (other than a β hydrogen's), within a second, which may only thin it, and the precursor then has no rate. Nor has it where a form that wouldn't last crosses such a top, or loses one of two fragments other than H, sooner than it returns to the gas. Otherwise, where no form stays the surface is taken to be clean, though a few molecules may still break there, and where only another form does, whose layer wasn't calculated, the precursor has no rate. A layer is full by our own cut-off on what a further molecule gains, and a missing molecule's site is as it was before the inhibitor came. Further bonds, cross-links and reactions of a molecule's leftover ligands are left out, and only a few sorts of loss were searched. A form that has given off a by-product is assumed not to return, though on a hydroxylated oxide it might, by taking a neighbouring OH's proton.", "the_inhibitor's_fate": {"oxidised Cu": {"r²SCAN+rVV10": ["stays", "stays", "stays"], "rev-vdW-DF2": ["reacts too slowly to stay", "reacts too slowly to stay", "reacts too slowly to stay"], "optB88-vdW": ["stays", "stays", "stays"], "HSE06-D3(BJ)": ["reacts too slowly to stay", "reacts too slowly to stay", "reacts too slowly to stay"]}, "SiOCH": {"note": "These leave out its decomposition, which has no calculated rate.", "r²SCAN+rVV10": ["stays", "stays", "stays"], "rev-vdW-DF2": ["stays", "stays", "stays"], "optB88-vdW": ["stays", "stays", "stays"], "HSE06-D3(BJ)": ["stays", "stays", "stays"], "ωB97M-V": ["stays", "stays", "stays"]}}, "log10_of_the_precursor's_uptake_on_oxidised Cu_over_that_on_SiOCH": {"without the inhibitor": {"r²SCAN+rVV10": ["9.0 to 12.9", 9.8, 7.6], "rev-vdW-DF2": ["6.9 to 9.8", 7.1, 5.4], "optB88-vdW": ["4.8 to 8.5", 6.1, 4.5], "HSE06-D3(BJ)": ["10.4 to 22.8", 10.2, 8.0], "spread": [14.3, 4.1, 3.5]}}, "at_250_C": {"the inhibitor": "By r²SCAN+rVV10, on oxidised Cu the inhibitor stays, and on SiOCH it stays. On oxidised Cu one more molecule would still lower the free energy, by about 0.8 eV, so a real layer is probably denser, and may block better. On oxidised Cu each of its molecules keeps a reactive group on its Si, whose further reactions are left out. On SiOCH one more molecule would still lower the free energy, by about 0.5 eV, so a real layer may be denser, and may block better. On SiOCH the layer that we call full hides only 26% of the face, not counting any groups of the face's own. On SiOCH each of its molecules keeps a reactive group on its Si, whose further reactions are left out. On SiOCH no rate is given for the layer's loss by heat. By rev-vdW-DF2 and HSE06-D3(BJ), on oxidised Cu it reacts too slowly to stay.", "without the inhibitor": "By r²SCAN+rVV10, on oxidised Cu the precursor is taken up by reacting (Ru(EtCp)₂ → C₁₄H₁₇Ru* + H*, by C–H scission, and then H₂O leaves to the gas, taking the face's OH with it), at about 10^-5 s⁻¹. On oxidised Cu part of that reaction's way has no calculated top, so the rate may be too high. On SiOCH the precursor is taken up by reacting (O–H* + Ru(EtCp)₂ → O–Ru(EtCp)* + EtCpH), at under 10^-10 s⁻¹. On SiOCH part of that reaction's way has no calculated top, so the rate may be too high. Its calculated uptake is at least tenfold faster on oxidised Cu by all 4 methods. It's under 10^-4 s⁻¹ on both by all 4 methods."}}}